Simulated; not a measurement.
{"formula": "Fe2Pd2Au", "space_group": "C2/m", "property": "electric field gradients and quadrupole couplings", "method": {"name": "r²SCAN", "program": "our DFT code", "known_error": "These runs use our DFT code's usual PAW data, as the ground state did."}, "notes": ["The gradients are for atoms at rest. Vzz is the tensor's principal value of largest size. A coupling is the size of eQVzz/h, for the isotope's tabulated quadrupole moment Q (Stone, IAEA, INDC(NDS)-0833, 2021).", "Spin–orbit coupling is left out, which can move the gradients at and beside Au. In our tests it moved some heavy elements' by next to nothing, and Bi's in Bi₂Se₃ by over half.", "The gradients are those of the magnetic state, whose order, uneven filling of the orbitals or slight distortion can give a site a gradient or an asymmetry that the structure's symmetry forbids. Where it makes a site's atoms differ, the largest is given. An NQR line leaves out the hyperfine field of that order, which would split it.", "The remaining notes are on the crystal's structure and ground state.", "r²SCAN puts the magnetic metals Cr, Fe and Co too low in energy beside many of their compounds, so one that has been made can seem unstable, most of all where that element is among its competing phases.", "r²SCAN can give a metal moments that are too large, or that the real one lacks, and can choose the wrong order."], "caution": "Some of these results are doubtful; see the notes after them.", "structure": {"cell": {"a": 8.241, "b": 4.052, "c": 5.682, "beta": 129.81}, "sites": [["Fe", "4i", 0.4177, 0, 0.2279], ["Pd", "4i", 0.2073, 0, 0.6304], ["Au", "2a", 0, 0, 0]], "relaxed_in": "r²SCAN", "starting_structure": "a calculated one from the Alexandria database"}, "values": {"sites": {"Fe": {"Vzz_1e21_V_per_m2": -4.47, "asymmetry": 0.32}, "Pd": {"Vzz_1e21_V_per_m2": -1.67, "asymmetry": 0.13, "isotope": "105Pd", "quadrupole_coupling_size_MHz": 26.7, "highest_NQR_line_MHz": 7.98}, "Au": {"Vzz_1e21_V_per_m2": 11.9, "asymmetry": 0.25, "Vzz_axis": "at 50° to its shortest bond (to Fe)", "isotope": "197Au", "quadrupole_coupling_size_MHz": 157, "highest_NQR_line_MHz": 79.3}}}, "ground_state": {"method": "r²SCAN", "program": "our DFT code", "energy_above_hull_meV_per_atom": 43, "magnetic_order": "ferromagnetic"}, "notes_on_the_results": {"notes": ["By Löwdin's projections in our DFT code, Au's d orbitals hold 9.69 electrons, and dxy + dx²−y² − (dxz + dyz)/2 − dz² is +0.01, with z along the axis of Vzz. These counts move charge from anions to cations, so they compare only between sites with like neighbours, and to about 0.03 electron. A positive imbalance makes Vzz more positive, but uneven p orbitals, which aren't counted, often outweigh it.", "The gradient at Pd is what is left of large parts that cancel. In our repeats of gradients over 0.3 × 10²¹ V/m² that passed our other checks, our DFT code's and VASP's sizes differed by over a quarter at 3 of 36 sites of Pd.", "The gradient at Au is less sure than the known error says. Those of linear gold(I) were 11 to 38% too small, and those of square-planar gold(III) up to 1.9 mm/s off, most of all where the measured one is near zero.", "At Fe and Pd, a coarser mesh of k-points may change the gradient by up to a quarter, or by 0.04 × 10²¹ V/m² where it is small."]}, "run_times": {"this_property": ["Our DFT code, r²SCAN single point with electric field gradients (5 atoms, 5,808 k-points, spin-polarised): 2.2 min on 16 vCPUs (Intel Xeon).", "Our DFT code, r²SCAN single point with electric field gradients on a coarser k-mesh as a check (5 atoms, 2,592 k-points, spin-polarised): 80 s on 16 vCPUs (Intel Xeon).", "Our DFT code, r²SCAN single point (5 atoms, 1,215 k-points, spin-polarised): 43 s on 16 vCPUs (AMD EPYC).", "Together these used 67 vCPU-minutes."]}}